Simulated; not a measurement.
{"formula": "CaLa2Pd4Sb3", "space_group": "P-4m2", "property": "electric field gradients and quadrupole couplings", "method": {"name": "r²SCAN", "program": "our DFT code", "known_error": "In our tests on 74 crystals, 83 quadrupole couplings of various elements lay typically 10% from the measured ones, and within 25% four times in five, though small ones can be far off."}, "notes": ["The gradients are for atoms at rest. Vzz is the tensor's principal value of largest size. A coupling is the size of eQVzz/h, for the isotope's tabulated quadrupole moment Q (Stone, IAEA, INDC(NDS)-0833, 2021). A site's number counts its element's sites in the structure's order.", "Spin–orbit coupling is left out, which can move the gradients at and beside Sb. In our tests it moved some heavy elements' by next to nothing, and Bi's in Bi₂Se₃ by over half."], "caution": "Some of these results are doubtful; see the notes after them.", "values": {"sites": {"Ca": {"Vzz_1e21_V_per_m2": 3.76, "asymmetry": 0.0, "isotope": "43Ca", "quadrupole_coupling_size_MHz": 3.71, "highest_NQR_line_MHz": 0.795}, "La": {"Vzz_1e21_V_per_m2": 6.5, "asymmetry": 0.25, "isotope": "139La", "quadrupole_coupling_size_MHz": 32.4, "highest_NQR_line_MHz": 6.9}, "Pd1": {"Vzz_1e21_V_per_m2": -0.68, "asymmetry": 0.0, "isotope": "105Pd", "quadrupole_coupling_size_MHz": 10.9, "highest_NQR_line_MHz": 3.26}, "Pd2": {"Vzz_1e21_V_per_m2": null}, "Pd3": {"Vzz_1e21_V_per_m2": 15.9, "asymmetry": 0.08, "isotope": "105Pd", "quadrupole_coupling_size_MHz": 254, "highest_NQR_line_MHz": 76.0}, "Sb1": {"Vzz_1e21_V_per_m2": 7.67, "asymmetry": 0.0, "Vzz_axis": "along c", "isotope": "121Sb", "quadrupole_coupling_size_MHz": 101, "highest_NQR_line_MHz": 30.2}, "Sb2": {"Vzz_1e21_V_per_m2": -4.31, "asymmetry": 0.79, "Vzz_axis": "at right angles to c", "isotope": "121Sb", "quadrupole_coupling_size_MHz": 56.6, "highest_NQR_line_MHz": 15.5}}}, "structure": {"cell": {"a": 4.546, "c": 11.384}, "sites": [["Ca", "1a", 0, 0, 0], ["La", "2g", 0, 0.5, 0.2839], ["Pd", "1c", 0.5, 0.5, 0.5], ["Pd", "1d", 0, 0, 0.5], ["Pd", "2g", 0, 0.5, 0.8564], ["Sb", "1b", 0.5, 0.5, 0], ["Sb", "2g", 0, 0.5, 0.6292]], "relaxed_in": "r²SCAN", "starting_structure": "a calculated one from the Alexandria database"}, "ground_state": {"method": "r²SCAN", "program": "our DFT code", "energy_above_hull_meV_per_atom": 91, "magnetic_order": "none"}, "notes_on_the_results": {"notes": ["In 10²¹ V/m², Vzz comes out as −0.11 (asymmetry 0.00) at Pd2. That isn't given as a value, since it changes much with the k-points.", "By Löwdin's projections, Sb1's p orbital along the axis of Vzz holds 1.26 electrons, and the two across it 1.31 each on average; Sb2's p orbital along the axis of Vzz holds 1.25 electrons, and the two across it 1.20 each on average. These counts move charge from anions to cations, so they compare only between sites with like neighbours, and to about 0.03 electron. In our tests an imbalance of under 0.2 electron followed the gradient poorly.", "The gradient at Pd1 and Pd3 is what is left of large parts that cancel. In our repeats of gradients over 0.3 × 10²¹ V/m² that passed our other checks, our DFT code's and VASP's sizes differed by over a quarter at 3 of 36 sites of Pd and 12 of 55 of Pt.", "At Ca, La, Pd1 and Pd3, a coarser mesh of k-points may change the gradient by up to a quarter, or by 0.04 × 10²¹ V/m² where it is small."]}, "run_times": {"this_property": ["Our DFT code, r²SCAN single point with electric field gradients (10 atoms, 1,620 k-points): 46 s on 16 vCPUs (Intel Xeon).", "Our DFT code, r²SCAN single point with electric field gradients (10 atoms, 784 k-points): 71 s on 4 vCPUs (Intel Xeon).", "Our DFT code, r²SCAN single point (10 atoms, 384 k-points): 94 s on 4 vCPUs (Intel Xeon).", "Together these used 23 vCPU-minutes."]}}